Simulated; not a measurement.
{"formula": "InSnSe3", "space_group": "P-1", "property": "relaxed structure and formation energy", "method": {"name": "r²SCAN+rVV10", "program": "dft", "known_error": "On compounds with a large volume per atom in our tests, it missed measured formation enthalpies by 0.06 eV per atom and volumes by 1.7% on average. Its competing phases and elements may have used any of our builds. Put on one zero, their energies agreed within 0.13 meV per atom in nine of ten, but about one magnetic run in fifty ended in another state."}, "notes": ["A learned potential took the relaxation's first steps, and DFT finished it. No distortion of lower symmetry was looked for, except any that an order of spins or orbitals brings, so the crystal may be unstable against one.", "The values with spin–orbit coupling rest on a further run, with no atom moved. All the others leave it out.", "The hull is built from a list of measured and predicted phases of these elements, in the same method. Most of those were relaxed by a learned potential and then loosely by DFT, which in a few left the potential's cell as it was.", "The states at the Fermi level are averaged over about 0.1 eV.", "A label such as Se1 counts that element's sites, in the structure's order.", "The formation energy is relative to fcc In, grey Sn and trigonal Se.", "Our list of phases has no other structure of this formula, so none was compared."], "values": {"formation_energy_eV_per_atom": -0.501, "energy_above_hull_meV_per_atom": 65, "cohesive_energy_eV_per_atom": 3.34, "band_gap_eV": 0.0, "states_at_fermi_level_per_eV_per_atom": 0.24, "unenhanced_sommerfeld_coefficient_mJ_per_K2_per_mol_of_atoms": 0.57, "density_g_per_cm3": 5.68, "volume_Å3_per_atom": 27.51, "magnetic_order": "none", "formation_energy_with_spin_orbit_eV_per_atom": -0.498, "band_gap_with_spin_orbit_eV": 0.0, "states_at_fermi_level_with_spin_orbit_per_eV_per_atom": 0.24, "dimensions_of_bonding": 3, "is_polar": false, "nearest_neighbours_Å": {"Sn–Se": 2.68, "In–Se": 2.69}, "neighbours": {"In": "6 Se (5 at 2.69 to 2.76 and 1 at 3.44 Å) [InSe₅ square pyramid]", "Sn": "6 Se (5 at 2.68 to 2.82 and 1 at 3.46 Å) [SnSe₅ square pyramid]", "Se1": "3 Sn (1 at 2.68, 1 at 2.74 and 1 at 3.46 Å) and 1 In at 2.70 Å", "Se2": "1 Sn at 2.69 Å and 3 In (1 at 2.69, 1 at 2.70 and 1 at 3.44 Å)", "Se3": "2 In at 2.71 and 2.76 Å and 2 Sn at 2.78 and 2.82 Å"}, "shortest_distances_of_other_pairs_Å": {"In–In": 3.61, "Sn–Sn": 3.7, "In–Sn": 3.89}, "lowest_mixture_of_other_formulas": [{"formula": "In2Se3", "space_group": "I4_1/amd", "share_of_atoms": 0.5, "formation_energy_eV_per_atom": -0.674, "structure_is_by_analogy": true}, {"formula": "SnSe2", "space_group": "P-3m1", "share_of_atoms": 0.3, "formation_energy_eV_per_atom": -0.443, "structure_is_from": "the Materials Project"}, {"formula": "SnSe", "space_group": "Pnma", "share_of_atoms": 0.2, "formation_energy_eV_per_atom": -0.478, "structure_is_from": "the Materials Project"}], "energy_above_that_mixture_meV_per_atom": 65}, "structure": {"cell": {"a": 6.112, "b": 6.904, "c": 7.627, "alpha": 106.95, "beta": 90.55, "gamma": 115.24}, "sites": [["In", "2i", 0.2579, 0.1628, 0.4046], ["Sn", "2i", 0.4007, 0.174, 0.9069], ["Se", "2i", 0.1736, 0.8483, 0.069], ["Se", "2i", 0.188, 0.8536, 0.5748], ["Se", "2i", 0.5093, 0.4976, 0.2616]], "relaxed_in": "r²SCAN+rVV10", "before_relaxation": {"source": "a calculated one from the Alexandria database", "space_group": "P-1", "cell": {"a": 6.336, "b": 7.132, "c": 7.7, "alpha": 107.5, "beta": 90.53, "gamma": 114.98}, "sites": [["In", "2i", 0.2492, 0.1678, 0.4066], ["Sn", "2i", 0.4114, 0.1793, 0.9087], ["Se", "2i", 0.1857, 0.8634, 0.0696], ["Se", "2i", 0.1911, 0.8657, 0.5747], ["Se", "2i", 0.4943, 0.4984, 0.2637]]}}, "notes_on_the_results": {"notes": ["Through its 6 Se, In shares edges with 3 In and 4 Sn, and corners with 2 In (In–Se–In 172°) and 2 Sn. Through its 6 Se, Sn shares edges with 4 In and 3 Sn, and corners with 2 In and 2 Sn (Sn–Se–Sn 170°).", "No moments survive from a start with parallel spins.", "Its electrons could fill whole bands, but these overlap the next by at least 1.21 eV."]}, "run_times": {"relaxation_and_ground_state": ["The learned potential PET-MAD, first guess at the structure, which DFT may not use (10 atoms): 17 s on 4 vCPUs (Intel Xeon).", "r²SCAN+rVV10 single point, 4 runs (10 atoms): from 6 s (120 k-points, light settings) to 37 s (336 k-points) on 16 vCPUs (AMD EPYC), summing to 75 s.", "r²SCAN+rVV10 relaxation (10 atoms, 168 k-points, 9 steps): 40 s on 16 vCPUs (Intel Xeon).", "r²SCAN+rVV10 single point with band energies (10 atoms, 192 k-points, bands at 454 k-points): 29 s on 16 vCPUs (AMD EPYC).", "r²SCAN+rVV10 single point with density of states (10 atoms, 72 k-points, 576-point k-mesh for the density of states): 11 s on 16 vCPUs (AMD EPYC).", "r²SCAN+rVV10+SOC single point with density of states (10 atoms, 72 k-points, 576-point k-mesh for the density of states): 74 s on 16 vCPUs (AMD EPYC).", "Together these used 62 vCPU-minutes."]}}